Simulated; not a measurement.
{"formula": "Ba3SnAs4", "space_group": "Pnma", "property": "Bader charges", "method": {"name": "r²SCAN+rVV10, with Bader's analysis of the density", "program": "our DFT code", "known_error": "In our tests on over 100 crystals, our DFT code's and VASP's mean charges of an element differed by 0.01 e in the median, and by about 0.3 e at most, in perchlorates, where our DFT code's match a calculation with all the electrons."}, "notes": ["Sites are numbered by element in the order of the structure's list, and are given only where an element's atoms differ by 0.05 e or more.", "A Bader charge is not an oxidation state: in a salt it's usually smaller, and in an alloy it also counts how the atoms share the space.", "Our own script averages the atoms' charges, and gives any maximum of the density on a bond between two like atoms of a non-metal or metalloid to those atoms.", "The values leave out spin–orbit coupling."], "caution": "The crystal's structure or ground state is in some doubt; see the notes after the results.", "values": {"mean_charges_e": {"Ba": 1.32, "Sn": 0.6, "As": -1.14}, "charges_of_unlike_sites_e": {"As1": -1.43, "As2": -1.32, "As3": -0.91}, "mean_basin_volumes_Å3": {"Ba": 29.2, "Sn": 23.8, "As": 35.6}}, "structure": {"cell": {"a": 8.836, "b": 11.198, "c": 10.265}, "sites": [["Ba", "4c", 0.1584, 0.25, 0.0955], ["Ba", "8d", 0.0454, 0.5517, 0.3137], ["Sn", "4c", 0.2704, 0.25, 0.548], ["As", "4c", 0.0277, 0.25, 0.4066], ["As", "4c", 0.1928, 0.25, 0.7883], ["As", "8d", 0.1271, 0.5361, 0.9664]], "relaxed_in": "r²SCAN+rVV10", "starting_structure": "a calculated one from the Alexandria database"}, "ground_state": {"method": "r²SCAN+rVV10", "program": "our DFT code", "energy_above_hull_meV_per_atom": 28, "magnetic_order": "none"}, "notes_on_the_results": {"notes": ["The remaining notes are on the crystal's structure and ground state.", "At its size, the gap in r²SCAN+rVV10 is typically 20 to 40% too narrow, by our tests, and can be under half the real one."]}, "run_times": {"this_property": ["Our DFT code, r²SCAN+rVV10 single point with Bader charges (32 atoms, 54 k-points): 29 s on 16 vCPUs (AMD EPYC)."]}}